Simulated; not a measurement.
{"formula": "Nb3SeBr6Cl", "space_group": "P3m1", "property": "refractive index and optical absorption", "method": {"name": "r²SCAN+rVV10 by independent particles, moved to HSE06's gap, without excitons, local fields, phonons or spin–orbit coupling", "program": "dft", "known_error": "In our tests on 54 crystals with direct gaps over 1.2 eV, it missed the refractive index measured below the gap by 3% on average, while Abbe numbers were about a quarter too high, and absorption near the edge was often only half the measured."}, "notes": ["Local fields would lower the index and the absorption most for light polarised perpendicular to its layers. In our tests on four layered semiconductors, that index less the one within the layers was 0.2 to 0.6 too high, so a large birefringence may be half the real one, and a small one many times too small or of the wrong sign.", "The onsets share the error of HSE06's gap. We have no test on such crystals, and in our tests on other compounds of early transition metals HSE06 was usually wider than the measured gap, mostly an edge of absorption, by 0.4 to 1.0 eV."], "caution": "The crystal's structure or ground state is in some doubt; see the notes after the results.", "structure": {"cell": {"a": 7.079, "c": 6.443}, "sites": [["Nb", "3d", 0.1369, 0.8631, 0], ["Se", "1a", 0, 0, 0.29], ["Br", "3d", 0.5018, 0.4982, 0.2259], ["Br", "3d", 0.83, 0.17, 0.7372], ["Cl", "1b", "1/3", "2/3", 0.8051]], "relaxed_in": "r²SCAN+rVV10", "starting_structure": "a calculated one, made by putting other elements into a structure from the Materials Project or the Crystallography Open Database and relaxing it with the learned potential PET-OMat"}, "values": {"refractive_index_at_long_wavelengths": 2.65, "electronic_permittivity": 7.01, "refractive_index_at_589_nm": 2.65, "refractive_index_at_589_nm_by_polarisation": {"across c": 2.46, "along c": 3.01}, "birefringence_at_long_wavelengths": 0.331, "birefringence_at_589_nm": 0.546, "abbe_number": null, "onset_of_direct_absorption_at_1_per_μm_eV": 1.56, "onset_above_band_gap_eV": 0.0, "onset_of_direct_absorption_at_10_per_μm_eV": 1.86, "direct_absorption_at_589_nm_per_μm": 3.8, "efficiency_of_an_ideal_solar_cell_0.5_μm_thick_by_direct_absorption_percent": 30.5}, "ground_state": {"method": "r²SCAN+rVV10", "program": "dft", "energy_above_hull_meV_per_atom": 9, "magnetic_order": "none"}, "notes_on_the_results": {"notes": ["Every transition is moved up by 0.65 eV, which makes the least direct gap 1.56 eV, as in HSE06. That is also its band gap.", "The transition across r²SCAN+rVV10's least direct gap, at M, is weak: its Kane energy 2|p|²/m is 0.08 eV, as a mean over polarisations (0.12 across c and 0.01 along c). The first transition at that point whose mean Kane energy is 1 eV or more lies 2.22 eV higher.", "The polarisations' onsets lie close together: their spread, from where one reaches 1 per μm to where all do, is 0.04 eV.", "Up to 9 eV, the mean ε₂, smoothed by 0.1 eV, has peaks of 2.9 at 1.8 eV, 2.6 at 2.6 eV, 9.5 at 3.9 eV and 7.5 at 7.0 eV.", "Light of 589 nm lies above the direct gap, so the index there is the real part of a complex one, which we haven't tested and which can change fast with the wavelength. The mean index doesn't rise from 656 nm to 486, where it is 2.90 and 2.86, so it has no Abbe number.", "Sunlight (AM1.5G) offers 26.8 mA/cm² above the band gap of 1.56 eV, of which a film 500 nm thick on a mirror, with no reflection at its front, absorbs 26.2. With only the radiative loss of a perfect absorber with that gap, a film's efficiency would be 30.5%.", "The remaining notes are on the crystal's structure and ground state.", "At its size, the gap in r²SCAN+rVV10 is typically 20 to 40% too narrow, by our tests, and can be under half the real one."]}, "run_times": {"this_property": ["HSE06 single point with band energies (11 atoms, 80 k-points, bands at 5 k-points): 43 s on 16 vCPUs (AMD EPYC).", "r²SCAN+rVV10 single point with independent-particle optics (11 atoms, 150 k-points, 119 bands, k·p interpolation between the k-points): 65 s on 4 vCPUs (Intel Xeon).", "r²SCAN+rVV10 single point with independent-particle optics (11 atoms, 150 k-points, 1 k-point for the optics, 32 empty bands): 44 s on 4 vCPUs (Intel Xeon).", "Together these used 19 vCPU-minutes."]}}